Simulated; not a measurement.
{"material": "amorphous Si₇₂H₂₂N₆ at 1.981 g/cm³", "nominal_atomic_percent": {"H": 22.0, "N": 6.0, "Si": 72.0}, "how_its_cells_were_made": "Learned potentials (NEPs) cooled 6 melts of about 118 atoms (starting temperature 2100 to 2300 K) at 4.7 to 20 K/ps, at the stated density. Of several coolings of each, the amorphous one of lowest energy was annealed by the learned potential PET-MAD. The amorphous ones were 6 from NEP89. VASP, in r²SCAN+rVV10 without spin, then relaxed each glass's atoms at 0 K. Springs hindered gas molecules from forming while it was hot. The density is an input. So fast a quench leaves far more dangling bonds than a real film has, and the composition may really crystallise or unmix.", "cell": "Number 4 of 6. One cell's values scatter about the glass's.", "atoms_in_the_cell": {"H": 27, "N": 7, "Si": 87}, "structure": {"method": "A learned potential's quench, last relaxed in r²SCAN+rVV10 by our DFT code.", "cubic_cell_side_angstrom": 12.913, "positions_angstrom": {"H": [[6.66, 6.57, 3.05], [9.06, 4.93, 7.81], [8.41, 4.41, 4.0], [4.45, 2.26, 5.59], [6.28, 8.46, 4.41], [7.73, 6.84, 0.17], [5.63, 1.47, 7.93], [4.93, 4.91, 12.9], [8.38, 12.87, 0.24], [8.27, 7.0, 11.09], [7.96, 11.38, 6.96], [8.11, 6.32, 2.35], [8.3, 4.74, 11.82], [6.81, 12.67, 9.73], [9.43, 1.4, 1.04], [10.47, 10.57, 11.34], [5.58, 4.76, 2.62], [10.86, 4.39, 9.11], [4.79, 2.35, 12.04], [3.7, 2.75, 8.94], [6.76, 4.16, 5.95], [9.78, 1.16, 9.04], [8.08, 1.87, 6.73], [6.16, 4.71, 9.42], [3.56, 1.72, 0.88], [5.36, 0.85, 0.57], [7.09, 1.97, 2.92]], "N": [[7.48, 7.05, 2.69], [4.08, 2.9, 11.57], [2.44, 4.38, 0.65], [6.78, 7.25, 8.97], [10.71, 11.65, 8.66], [3.88, 12.82, 6.69], [6.16, 8.4, 11.62]], "Si": [[12.65, 1.02, 4.71], [11.79, 5.56, 9.24], [3.6, 6.64, 8.77], [1.83, 12.15, 9.23], [5.41, 12.27, 0.61], [0.69, 10.06, 4.52], [4.0, 8.93, 8.86], [11.58, 6.97, 1.75], [3.07, 7.79, 12.37], [1.29, 1.94, 6.26], [0.28, 11.7, 10.93], [11.31, 4.08, 3.32], [10.51, 4.97, 1.3], [3.42, 1.17, 5.59], [9.64, 5.57, 6.59], [3.32, 11.22, 6.17], [9.97, 12.79, 9.78], [11.39, 0.15, 11.63], [0.61, 4.97, 3.66], [7.21, 8.45, 7.74], [4.71, 11.58, 2.78], [1.28, 9.05, 0.33], [10.42, 9.57, 1.07], [7.91, 0.93, 3.6], [2.75, 5.96, 6.68], [5.3, 9.57, 6.92], [10.49, 9.91, 8.79], [3.95, 9.29, 2.89], [3.04, 0.11, 3.55], [6.56, 11.94, 4.2], [5.81, 5.86, 8.54], [11.77, 1.92, 2.76], [1.65, 8.85, 2.7], [9.1, 5.81, 12.49], [1.21, 5.47, 0.08], [4.6, 9.16, 11.21], [6.61, 8.05, 0.42], [11.3, 8.85, 6.91], [4.42, 6.22, 5.1], [10.66, 0.17, 5.67], [12.5, 2.21, 11.98], [0.5, 1.62, 1.13], [11.66, 6.58, 7.11], [0.94, 2.33, 10.1], [3.3, 2.1, 10.25], [2.49, 5.85, 10.86], [11.16, 6.31, 11.38], [0.89, 6.71, 2.16], [4.51, 7.54, 1.38], [1.72, 11.24, 12.68], [11.06, 11.89, 0.8], [0.97, 4.55, 9.41], [8.97, 1.8, 5.53], [9.56, 4.0, 4.87], [12.0, 4.45, 12.53], [8.07, 9.85, 1.04], [10.45, 8.32, 3.14], [4.35, 5.58, 2.85], [6.32, 5.56, 6.25], [10.13, 11.51, 4.01], [2.65, 1.85, 2.04], [8.06, 7.14, 6.0], [0.89, 12.17, 3.65], [7.88, 11.84, 10.36], [0.57, 0.87, 8.22], [4.84, 8.49, 4.9], [5.13, 0.06, 7.9], [11.86, 12.22, 7.47], [7.34, 7.98, 10.43], [9.92, 0.55, 2.22], [3.66, 4.39, 12.3], [7.53, 11.73, 12.7], [11.69, 9.87, 10.78], [1.43, 4.1, 7.14], [0.58, 5.86, 5.86], [11.97, 8.31, 12.53], [8.27, 9.77, 9.35], [6.52, 11.58, 6.58], [3.93, 12.78, 9.99], [8.27, 8.09, 3.88], [8.11, 10.39, 3.42], [0.39, 12.24, 1.39], [0.31, 10.14, 6.88], [2.23, 10.24, 8.09], [11.33, 9.69, 4.69], [2.56, 4.12, 2.41], [3.99, 11.4, 11.9]]}}, "density": {"method": "It's an input.", "g_per_cm3": 1.98}, "pressure": {"method": "The static pressure at that density, in r²SCAN+rVV10 by our DFT code.", "known_error": "It was within 1.5 GPa of VASP's in 19 films. It depends on the quench, and isn't a prediction of a deposited film's stress.", "gpa": 0.9}, "thermal_conductivity": {"method": "Calculated by the harmonic theory of Allen and Feldman, in r²SCAN+rVV10 without spin, by our plane-wave PAW DFT code. That relaxed the cell's atoms again at its volume, to 0.003 eV/Å, and found its force constants by perturbation theory, at 500 eV and the k-point (¼, ¼, ¼). They were interpolated to 4×4×4 wavevectors. The long-ranged forces of the Born charges are left out in this cell, where the filled and empty levels at that k-point, which may be a defect's, lie within 0.5 eV, and the levels there are smeared by 0.05 eV. A mode's diffusivity sums its couplings to the others by the heat flux, and we gave that sum's delta function a Gaussian's standard deviation of 1.1 meV, which is four spacings of the lower half of the modes. The modes have Bose–Einstein statistics, and the structure is frozen at every temperature. Anharmonicity, the long free paths of sound waves, any electrons' heat and a film's interfaces are left out.", "known_error": "It failed its check, and can read far too low. For 17 films of silicon nitride, silicon and carbon at room temperature, it gave a median 0.7 of the measured value, and 0.4 to 1.0 for eight in ten. It told them apart no better than one constant does. Hydrogenated silicon came out at a third of the measured value, and a bulk diamond-like carbon at under a tenth. Three carbon films read 0.8 to 1.5 at room temperature, and 0.4 to 0.9 at 100 K.", "at_300_k_w_per_m_k": 0.514, "along_x_y_and_z_at_300_k_w_per_m_k": [0.444, 0.434, 0.664], "by_temperature_w_per_m_k": {"100 K": 0.319, "150 K": 0.409, "200 K": 0.462, "250 K": 0.494, "300 K": 0.514, "400 K": 0.537, "500 K": 0.549, "600 K": 0.555}}, "run_times": ["r²SCAN+rVV10 relaxation, perturbation theory and Allen–Feldman sums in our DFT code (121 atoms): 1,896 s on 16 vCPUs (AMD EPYC)."]}